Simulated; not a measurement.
{"series": "Guests making the same hops into vacancies of amorphous Ru₈₀P₂₀, in which only the guest changes", "guest": "Ta", "host": "amorphous Ru₈₀P₂₀", "what": "One Ta atom on a site of Ru, hopping into a vacancy of that site's element beside it. A real glass needn't diffuse by vacancies, which can close up, above all when it's warm.", "method": "Plane-wave PAW DFT in our DFT code, in neutral cells at the host's own lattice, with a Gaussian smearing of 0.1 eV and no vibrational terms. r²SCAN relaxed the atoms to about 0.025 eV/Å, and ran climbing-image elastic bands to 0.06, at the one k-point (¼, ¼, ¼) and without the program's default test that a top has only one unstable direction. Its energies are single points with a search for lower electronic states, on a shifted 2×2×2 mesh, with a smooth cutoff centred on 510 eV, and are extrapolated to no smearing. PBEsol and RPBE have the same structures, scaled to the host's volume in that functional, with no relaxation or search of their own, so a very low barrier can come out negative. They start from r²SCAN's state, or for a foreign guest from V to Ni afresh, with a moment on it.", "search": "The learned potential PET-MAD-S 1.6 tried 96 random vacancies, each with up to three of its nearest like atoms. 89 stayed open at both ends of a hop with a barrier, and each took its easiest such hop. r²SCAN ran 12 of them for the host's own atom, and these are among those that it confirmed. So they aren't a fair sample of all its sites, and probably favour that atom over a guest. A guest starts from that atom's band. The potential also relaxed three bowed paths for it, and r²SCAN ran the lowest that went another way, if that was about as low. Other neighbours' hops, and the vacancy's way back round the guest, weren't tried.", "definitions": "The substitution energy is that of exchanging a host atom for the guest, with both elements as reservoirs. It and the binding count from any lower state to which the host relaxed once its atom was put back (host_settled_by_eV). A vacancy's formation energy is against its own element too. The binding is positive where the guest makes the vacancy cheaper to form. The barrier is the path's top over its start. The activation over the host's own atom is the guest's barrier, less that atom's on the same hop and less the binding. An element's reference is its crystal, relaxed in each functional: body-centred cubic Ta; hexagonal close-packed Ru. A rate is (kT/h) exp(−barrier/kT), with that prefactor assumed, for a guest that is already at the start. It ignores the hop back, and so is no rate of diffusion. Neighbours lie within 0.45 Å of the sum of the two covalent radii. Charges and volumes are Bader's, and are null where the program warned of unstable basins at or beside the guest, and for Be, whose charges proved erratic. Moments are Hirshfeld's, and in a host that is otherwise no magnet a small one on the cell alone may be an artefact. atoms_near lists those within 3.6 Å of the guest, by their x, y and z from it in Å. band is at the one k-point, and gives each image's distance of the guest from its start in Å, and its energy in eV. Of the other bands, an unfinished one was usually stopped as too high, so its top is no saddle, and one to no well ends under 0.05 eV below its top. band's_warnings are the program's own codes. estimated_change_at_a_relaxed_volume_eV comes from the pressures and the bulk modulus, and isn't included in any value.", "lab_check": "This missed its check. In 16 cases in Pd–Cu–Si and Fe–Ni–B glasses, changes between guests in the main method's mean activation over the host's own atom were set against those in measured activation energies of diffusion (as tabulated by Faupel et al., Rev. Mod. Phys., 2003). They were off by a mean of 0.92 eV, or 105% of their measured size, and 20 of the 45 over 0.3 eV had the right sign. No barrier, binding, substitution energy or vacancy's energy was checked by itself.", "known_errors": "Sites differ, and one guest's barriers in one host scatter by a median 60% of their mean. A missed path leaves a barrier too high. Twice as many bowed paths from another seed moved 48 barriers by a mean of 0.000 eV (0.0% of their mean size). Going from the one k-point to the mesh moved 1309 barriers of voids and vacancies by a mean of 0.05 eV (5% of their mean size), and a 3×3×3 mesh then moved 16 voids' barriers by a mean of 0.02 eV (1% of their mean size). VASP's r²SCAN, on the same structures, differed from 23 barriers by a mean of 0.005 eV (0.5% of their mean size). The test of a top's order left 13 voids' barriers unchanged, 12 of them in metallic glasses. Three more, in trial cells of nitrides, gave no comparison, as the repeat found a lower start. No larger cell was tried.", "the_host": {"cells": "3 periodic cells with no surface, chosen from four or five for a low energy and no strong Bragg peak, though so small a cell can be partly ordered or demixed. Learned potentials quenched them from the melt (NEP89, under 1 GPa, at about 2 and 40 K/ps). The learned PET-MAD-S 1.6 annealed each briefly and kept whichever of 500 or more local disturbances, swaps of unlike atoms among them, lowered it, and r²SCAN relaxed it to about zero stress. Such a glass can still settle further, and a deposited film can be more porous, less pure or crystalline.", "atoms_in_a_cell": {"P": 20, "Ru": 80}, "in_r²SCAN_without_spin": {"density_g_cm3": 10.66, "one_cell's_rough_bulk_modulus_GPa": 290, "states_at_the_Fermi_level_per_eV_and_atom": 0.82, "mean_Bader_charges_e": {"P": -0.18, "Ru": 0.04}}}, "over_the_hops": {"on_Ru_sites": {"substitution_energy_eV": {"count": 4, "mean": {"r²SCAN": -1.36, "PBEsol": -1.27, "RPBE": -1.24}, "r²SCAN's_range": [-1.5, -1.06], "r²SCAN's_standard_error": 0.1, "methods'_agreement_beyond_0.05_eV": {"on_each_member's_sign": {"agree": 4, "disagree": 0}, "on_each_pair's_order": {"agree": 3, "disagree": 0, "too_close_to_tell": 3}}}, "binding_to_the_vacancy_eV": {"count": 4, "mean": {"r²SCAN": 0.18, "PBEsol": 0.17, "RPBE": 0.15}, "r²SCAN's_range": [-0.04, 0.47], "r²SCAN's_standard_error": 0.11, "methods'_agreement_beyond_0.05_eV": {"on_each_member's_sign": {"agree": 3, "disagree": 0, "too_close_to_tell": 1}, "on_each_pair's_order": {"agree": 5, "disagree": 0, "too_close_to_tell": 1}}}, "barrier_eV": {"count": 4, "mean": {"r²SCAN": 0.6, "PBEsol": 0.46, "RPBE": 0.52}, "r²SCAN's_range": [0.38, 0.8], "r²SCAN's_standard_error": 0.09, "methods'_agreement_beyond_0.05_eV": {"on_each_member's_sign": {"agree": 4, "disagree": 0}, "on_each_pair's_order": {"agree": 6, "disagree": 0}}}, "activation_over_the_host's_own_atom_eV": {"count": 4, "mean": {"r²SCAN": -0.56, "PBEsol": -0.68, "RPBE": -0.54}, "r²SCAN's_range": [0.17], "r²SCAN's_standard_error": 0.26, "methods'_agreement_beyond_0.05_eV": {"on_each_member's_sign": {"agree": 4, "disagree": 0}, "on_each_pair's_order": {"agree": 5, "disagree": 0, "too_close_to_tell": 1}}}}}, "hops": [{"hop": 1, "cell": 1, "between_sites_of": "Ru", "barrier_eV": {"r²SCAN": 0.7, "PBEsol": 0.62, "RPBE": 0.61}, "end_over_start_eV": {"r²SCAN": 0.43, "PBEsol": 0.35, "RPBE": 0.33}, "substitution_energy_eV": {"r²SCAN": -1.47, "PBEsol": -1.35, "RPBE": -1.33}, "binding_to_the_vacancy_eV": {"r²SCAN": 0.12, "PBEsol": 0.12, "RPBE": 0.1}, "activation_over_the_host's_own_atom_eV": {"PBEsol": -1.28, "RPBE": -1.06}, "barrier_of_the_host's_own_atom_eV": {"PBEsol": 1.78, "RPBE": 1.57}, "vacancy's_formation_energy_with_no_guest_eV": {"r²SCAN": 1.56, "PBEsol": 1.79, "RPBE": 1.5}, "log10_of_the_hop's_rate_per_s": {"100 °C": {"r²SCAN": 3.4, "PBEsol": 4.5, "RPBE": 4.6, "spread": 1.2}, "400 °C": {"r²SCAN": 7.9, "PBEsol": 8.5, "RPBE": 8.6, "spread": 0.7}}, "in_r²SCAN": {"with_no_vacancy": {"distance_from_the_site_Å": 0.2, "neighbours": {"P": {"count": 1, "shortest_Å": 2.6, "mean_Å": 2.6}, "Ru": {"count": 11, "shortest_Å": 2.61, "mean_Å": 2.78}}, "charge_e": 1.45, "volume_Å³": 12.4, "moment_μB": 0.0}, "at_the_start": {"neighbours": {"P": {"count": 1, "shortest_Å": 2.64, "mean_Å": 2.64}, "Ru": {"count": 10, "shortest_Å": 2.59, "mean_Å": 2.78}}, "charge_e": 1.44, "volume_Å³": 13.2, "moment_μB": 0.0, "atoms_near": "Ru -1.80 1.64 0.87; Ru 1.43 0.36 2.14; Ru -0.87 1.89 -1.58; Ru 1.84 -1.87 0.25; P 0.69 -1.78 -1.82; Ru -0.64 -2.51 0.79; Ru -1.30 -0.63 -2.38; Ru -2.66 -0.92 0.08; Ru -1.26 -0.26 2.63; Ru 2.91 0.75 -0.15; Ru 1.44 1.68 -2.22; P -0.09 2.04 2.54"}, "at_the_top": {"neighbours": {"P": {"count": 2, "shortest_Å": 2.85, "mean_Å": 2.97}, "Ru": {"count": 12, "shortest_Å": 2.5, "mean_Å": 3.01}}, "charge_e": 1.46, "volume_Å³": 13.8, "moment_μB": 0.0, "atoms_near": "Ru 0.84 0.51 -2.30; Ru 0.23 -1.03 2.39; Ru 2.48 -0.71 0.66; Ru -2.53 0.20 0.84; Ru -1.81 0.95 -1.80; P -0.12 -2.46 -1.45; Ru 2.14 1.99 -0.09; Ru 0.93 -2.87 0.58; P -1.07 0.74 2.81; P 0.34 3.17 0.69; Ru 1.84 1.17 2.48; Ru -2.19 -1.60 -1.92; Ru 2.11 -1.77 -1.89; Ru -1.96 2.87 0.21; Ru 0.11 3.08 -1.74"}, "moving_most_across_the_top": "the guest", "at_the_end": {"neighbours": {"P": {"count": 2, "shortest_Å": 2.56, "mean_Å": 2.6}, "Ru": {"count": 10, "shortest_Å": 2.58, "mean_Å": 2.78}}, "charge_e": 1.43, "volume_Å³": 13.0, "moment_μB": 0.0}, "jump_Å": 2.35, "neighbours_left_behind": 6, "other_atoms_that_moved_over_1_Å": [], "band": [[0.0, 0.0], [0.2, 0.2], [0.6, 0.28], [1.6, 0.67], [2.3, -0.15], [2.4, -0.19], [2.3, -0.19], [2.4, 0.17], [2.4, 0.47]], "band's_warnings": ["neb_end_point"], "moved_with_spin": false, "rise_in_the_cell's_pressure_from_start_to_top_GPa": 0.15, "estimated_change_at_a_relaxed_volume_eV": {"barrier": 0.0}}}, {"hop": 2, "cell": 1, "between_sites_of": "Ru", "barrier_eV": {"r²SCAN": 0.38, "PBEsol": 0.18, "RPBE": 0.27}, "end_over_start_eV": {"r²SCAN": -0.02, "PBEsol": -0.13, "RPBE": -0.08}, "substitution_energy_eV": {"r²SCAN": -1.5, "PBEsol": -1.36, "RPBE": -1.35}, "binding_to_the_vacancy_eV": {"r²SCAN": 0.47, "PBEsol": 0.49, "RPBE": 0.42}, "activation_over_the_host's_own_atom_eV": {"r²SCAN": -0.66, "PBEsol": -0.8, "RPBE": -0.65}, "barrier_of_the_host's_own_atom_eV": {"r²SCAN": 0.57, "PBEsol": 0.5, "RPBE": 0.5}, "vacancy's_formation_energy_with_no_guest_eV": {"r²SCAN": 1.53, "PBEsol": 1.74, "RPBE": 1.46}, "log10_of_the_hop's_rate_per_s": {"100 °C": {"r²SCAN": 7.8, "PBEsol": 10.4, "RPBE": 9.3, "spread": 2.6}, "400 °C": {"r²SCAN": 10.3, "PBEsol": 11.8, "RPBE": 11.2, "spread": 1.5}}, "in_r²SCAN": {"with_no_vacancy": {"distance_from_the_site_Å": 0.1, "neighbours": {"Ru": {"count": 12, "shortest_Å": 2.58, "mean_Å": 2.83}}, "charge_e": 1.41, "volume_Å³": 12.8, "moment_μB": 0.0}, "at_the_start": {"neighbours": {"P": {"count": 1, "shortest_Å": 3.09, "mean_Å": 3.09}, "Ru": {"count": 10, "shortest_Å": 2.59, "mean_Å": 2.78}}, "charge_e": 1.44, "volume_Å³": 14.2, "moment_μB": 0.0, "cell's_moment_μB": 0.6, "atoms_near": "Ru -1.92 1.71 -0.31; Ru 0.12 1.57 -2.15; Ru -1.07 -0.25 2.49; Ru -0.66 -2.52 -0.76; Ru -1.77 -0.24 -2.05; Ru 0.68 -2.01 1.72; Ru 1.58 0.43 2.22; Ru -0.41 2.23 1.70; Ru 1.73 2.51 -0.20; Ru -2.97 -0.56 0.48; P 1.54 -0.20 -2.67"}, "at_the_top": {"neighbours": {"P": {"count": 1, "shortest_Å": 2.65, "mean_Å": 2.65}, "Ru": {"count": 12, "shortest_Å": 2.62, "mean_Å": 3.04}}, "charge_e": 1.47, "volume_Å³": 14.6, "moment_μB": 0.0, "atoms_near": "Ru -0.44 -1.69 1.95; P 0.31 0.08 -2.63; Ru 0.48 0.77 2.50; Ru -1.05 1.77 -1.74; Ru 0.60 2.74 0.14; Ru 0.57 -2.02 -1.92; Ru -1.70 -2.30 -0.43; Ru 2.38 -0.82 1.71; P 0.37 -3.20 0.21; Ru -2.85 -0.09 -1.55; Ru 1.77 1.84 -2.09; Ru -2.82 1.72 0.27; Ru -2.16 0.07 2.68"}, "moving_most_across_the_top": "the guest", "at_the_end": {"neighbours": {"P": {"count": 2, "shortest_Å": 2.61, "mean_Å": 2.9}, "Ru": {"count": 12, "shortest_Å": 2.63, "mean_Å": 2.95}}, "charge_e": 1.48, "volume_Å³": 14.1, "moment_μB": 0.0}, "jump_Å": 2.16, "neighbours_left_behind": 5, "other_atoms_that_moved_over_1_Å": [], "band": [[0.0, 0.0], [0.2, 0.13], [0.6, 0.26], [1.2, 0.34], [1.7, 0.19], [2.1, -0.05], [2.2, -0.08]], "moved_with_spin": false, "rise_in_the_cell's_pressure_from_start_to_top_GPa": -0.93, "estimated_change_at_a_relaxed_volume_eV": {"barrier": -0.01}}}, {"hop": 3, "cell": 2, "between_sites_of": "Ru", "barrier_eV": {"r²SCAN": 0.8, "PBEsol": 0.69, "RPBE": 0.75}, "end_over_start_eV": {"r²SCAN": 0.4, "PBEsol": 0.45, "RPBE": 0.39}, "substitution_energy_eV": {"r²SCAN": -1.42, "PBEsol": -1.39, "RPBE": -1.32}, "binding_to_the_vacancy_eV": {"r²SCAN": -0.04, "PBEsol": -0.03, "RPBE": -0.03}, "activation_over_the_host's_own_atom_eV": {"r²SCAN": 0.17, "PBEsol": 0.07, "RPBE": 0.16}, "barrier_of_the_host's_own_atom_eV": {"r²SCAN": 0.67, "PBEsol": 0.65, "RPBE": 0.62}, "vacancy's_formation_energy_with_no_guest_eV": {"r²SCAN": 1.16, "PBEsol": 1.36, "RPBE": 1.12}, "log10_of_the_hop's_rate_per_s": {"100 °C": {"r²SCAN": 2.1, "PBEsol": 3.6, "RPBE": 2.7, "spread": 1.5}, "400 °C": {"r²SCAN": 7.2, "PBEsol": 8.0, "RPBE": 7.5, "spread": 0.8}}, "in_r²SCAN": {"with_no_vacancy": {"distance_from_the_site_Å": 0.2, "neighbours": {"P": {"count": 2, "shortest_Å": 2.55, "mean_Å": 2.69}, "Ru": {"count": 12, "shortest_Å": 2.59, "mean_Å": 2.87}}, "charge_e": 1.47, "volume_Å³": 12.7, "moment_μB": 0.0}, "at_the_start": {"neighbours": {"P": {"count": 2, "shortest_Å": 2.6, "mean_Å": 2.72}, "Ru": {"count": 11, "shortest_Å": 2.55, "mean_Å": 2.87}}, "charge_e": 1.43, "volume_Å³": 13.4, "moment_μB": 0.0, "atoms_near": "Ru -1.50 -1.85 0.91; P 1.28 2.27 -0.13; Ru -2.02 1.21 -1.25; Ru 1.45 -2.10 1.03; Ru 2.76 0.10 0.04; Ru 0.17 -2.38 -1.47; P -2.27 -1.19 -1.19; Ru -0.85 2.65 0.68; Ru 1.24 1.52 2.12; Ru -0.33 -0.56 2.84; Ru -2.61 0.72 1.27; Ru -0.75 -0.42 -2.87; Ru -0.11 2.05 -2.69; P -0.99 1.61 2.83"}, "at_the_top": {"neighbours": {"P": {"count": 3, "shortest_Å": 2.56, "mean_Å": 2.78}, "Ru": {"count": 11, "shortest_Å": 2.45, "mean_Å": 2.97}}, "charge_e": 1.43, "volume_Å³": 13.3, "moment_μB": 0.0, "atoms_near": "Ru 1.75 0.64 1.59; Ru -1.98 -0.09 -1.59; P -0.41 2.28 1.09; Ru -1.53 -2.11 0.22; P -0.06 -1.42 -2.26; Ru 0.58 0.99 -2.49; Ru 0.25 -1.63 2.33; Ru 2.76 0.72 -0.92; Ru -1.31 2.44 -1.23; Ru 1.27 2.73 -0.36; P 0.99 -2.92 0.45; Ru -2.47 -0.72 2.21; Ru -3.11 1.46 0.30; Ru 1.95 -2.39 -1.78; P -3.48 -0.87 0.05"}, "moving_most_across_the_top": "the guest", "at_the_end": {"neighbours": {"P": {"count": 3, "shortest_Å": 2.53, "mean_Å": 2.71}, "Ru": {"count": 10, "shortest_Å": 2.49, "mean_Å": 2.91}}, "charge_e": 1.42, "volume_Å³": 12.9, "moment_μB": 0.0}, "jump_Å": 2.67, "neighbours_left_behind": 8, "other_atoms_that_moved_over_1_Å": [], "band": [[0.0, 0.0], [0.6, 0.23], [1.0, 0.34], [1.4, 0.57], [1.9, 0.74], [2.3, 0.59], [2.6, 0.49], [2.7, 0.45]], "moved_with_spin": false, "rise_in_the_cell's_pressure_from_start_to_top_GPa": -0.41, "estimated_change_at_a_relaxed_volume_eV": {"barrier": -0.01}}}, {"hop": 4, "cell": 3, "between_sites_of": "Ru", "barrier_eV": {"r²SCAN": 0.52, "PBEsol": 0.33, "RPBE": 0.47}, "end_over_start_eV": {"r²SCAN": -1.11, "PBEsol": -1.34, "RPBE": -1.09}, "substitution_energy_eV": {"r²SCAN": -1.06, "PBEsol": -0.98, "RPBE": -0.96}, "binding_to_the_vacancy_eV": {"r²SCAN": 0.18, "PBEsol": 0.12, "RPBE": 0.13}, "activation_over_the_host's_own_atom_eV": {"r²SCAN": -0.66, "PBEsol": -0.71, "RPBE": -0.63}, "barrier_of_the_host's_own_atom_eV": {"r²SCAN": 1.0, "PBEsol": 0.92, "RPBE": 0.97}, "vacancy's_formation_energy_with_no_guest_eV": {"r²SCAN": 1.51, "PBEsol": 1.84, "RPBE": 1.46}, "log10_of_the_hop's_rate_per_s": {"100 °C": {"r²SCAN": 5.9, "PBEsol": 8.4, "RPBE": 6.6, "spread": 2.5}, "400 °C": {"r²SCAN": 9.3, "PBEsol": 10.7, "RPBE": 9.7, "spread": 1.4}}, "in_r²SCAN": {"with_no_vacancy": {"distance_from_the_site_Å": 0.1, "neighbours": {"P": {"count": 2, "shortest_Å": 2.6, "mean_Å": 2.8}, "Ru": {"count": 11, "shortest_Å": 2.49, "mean_Å": 2.79}}, "charge_e": 1.45, "volume_Å³": 12.2, "moment_μB": 0.0}, "at_the_start": {"neighbours": {"P": {"count": 2, "shortest_Å": 2.61, "mean_Å": 2.66}, "Ru": {"count": 11, "shortest_Å": 2.49, "mean_Å": 2.89}}, "charge_e": 1.48, "volume_Å³": 13.1, "moment_μB": 0.0}, "at_the_top": {"neighbours": {"P": {"count": 2, "shortest_Å": 2.63, "mean_Å": 2.66}, "Ru": {"count": 10, "shortest_Å": 2.48, "mean_Å": 2.97}}, "charge_e": 1.49, "volume_Å³": 13.6, "moment_μB": 0.0, "atoms_near": "Ru -0.08 0.22 2.47; Ru -0.14 -0.25 -2.48; P -1.87 1.17 -1.43; Ru 2.05 -1.35 -0.97; Ru -2.22 1.18 0.83; Ru -0.29 2.65 -0.35; P 2.21 -0.20 1.52; Ru 1.06 -2.17 1.68; Ru 1.23 2.00 -2.48; Ru -2.41 -0.94 2.26; Ru -1.53 -2.64 -1.66; P 0.59 -2.43 -2.42; Ru -1.46 -3.07 0.96"}, "moving_most_across_the_top": "the guest", "at_the_end": {"neighbours": {"P": {"count": 3, "shortest_Å": 2.82, "mean_Å": 2.96}, "Ru": {"count": 12, "shortest_Å": 2.55, "mean_Å": 2.87}}, "charge_e": 1.51, "volume_Å³": 12.4, "moment_μB": 0.0}, "jump_Å": 2.14, "neighbours_left_behind": 5, "other_atoms_that_moved_over_1_Å": [], "band": [[0.0, 0.0], [0.0, 0.03], [0.1, 0.09], [0.4, 0.24], [1.0, 0.55], [1.6, -0.15], [2.0, -0.82], [2.1, -0.98], [2.1, -0.95], [2.1, -0.95], [2.1, -0.96]], "band's_warnings": ["neb_end_point"], "moved_with_spin": false, "rise_in_the_cell's_pressure_from_start_to_top_GPa": -0.7, "estimated_change_at_a_relaxed_volume_eV": {"barrier": -0.01}}}], "run_times": ["r²SCAN relaxations and elastic bands in our DFT code, for a hop into a vacancy, 4 runs (99 atoms): 25 to 40 s each on one H200.", "searches for lower electronic states, and single points in r²SCAN, PBEsol and RPBE, in our DFT code, 6 runs (99 to 100 atoms): 35 to 132 s each on one H200.", "a search for paths on the learned potential PET-MAD-S 1.6, 4 runs (99 atoms): 526 to 827 s each on 4 vCPUs (AMD EPYC).", "r²SCAN relaxations and elastic bands in our DFT code, for a hop into a vacancy, 4 runs (99 atoms): 27 to 99 s each on one H100.", "searches for lower electronic states, and single points in r²SCAN, PBEsol and RPBE, in our DFT code, 9 runs (99 to 100 atoms): 35 to 126 s each on one H100.", "r²SCAN relaxations in our DFT code, of a guest on the host's site, 4 runs (100 atoms): 107 to 186 s each on 8 vCPUs (AMD EPYC).", "r²SCAN relaxation of an element's crystal in our DFT code, 2 runs (1 to 2 atoms): 11 to 12 s each on 8 vCPUs (AMD EPYC).", "PBEsol relaxation of an element's crystal in our DFT code, 2 runs (1 to 2 atoms): 8 to 9 s each on 8 vCPUs (AMD EPYC).", "RPBE relaxation of an element's crystal in our DFT code, 2 runs (1 to 2 atoms): 8 to 9 s each on 8 vCPUs (AMD EPYC)."]}